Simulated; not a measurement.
{"formula": "Li6Sb2S7", "space_group": "C2/m", "property": "electric field gradients and quadrupole couplings", "method": {"name": "r²SCAN", "program": "dft", "known_error": "In our tests on 74 crystals, 83 quadrupole couplings of various elements lay typically 10% from the measured ones, and within 25% four times in five, though small ones can be far off."}, "notes": ["The gradients are for atoms at rest. Vzz is the tensor's principal value of largest size. A coupling is the size of eQVzz/h, for the isotope's tabulated quadrupole moment Q (Stone, IAEA, INDC(NDS)-0833, 2021). A site's number counts its element's sites in the structure's order.", "Spin–orbit coupling is left out, which can move the gradients at and beside Sb. In our tests it moved some heavy elements' by next to nothing, and Bi's in Bi₂Se₃ by over half."], "caution": "Some of these results are doubtful; see the notes after them.", "structure": {"cell": {"a": 12.664, "b": 7.545, "c": 6.478, "beta": 109.83}, "sites": [["Li", "4i", 0.3493, 0, 0.2494], ["Li", "8j", 0.1406, 0.2197, 0.2733], ["Sb", "4i", 0.1275, 0, 0.7474], ["S", "2a", 0, 0, 0], ["S", "4e", 0.25, 0.25, 0], ["S", "4h", 0, 0.2398, 0.5], ["S", "4i", 0.2608, 0, 0.5425]], "relaxed_in": "r²SCAN", "starting_structure": "a calculated one from the Alexandria database"}, "values": {"sites": {"Li1": {"Vzz_1e21_V_per_m2": 0.1, "asymmetry": 0.48, "isotope": "7Li", "quadrupole_coupling_size_MHz": 0.098, "highest_NQR_line_MHz": 0.051}, "Li2": {"Vzz_1e21_V_per_m2": -0.07, "asymmetry": 0.96, "isotope": "7Li", "quadrupole_coupling_size_MHz": 0.065, "highest_NQR_line_MHz": 0.037}, "Sb": {"Vzz_1e21_V_per_m2": -9.13, "asymmetry": 0.21, "Vzz_axis": "towards a neighbouring S", "isotope": "121Sb", "quadrupole_coupling_size_MHz": 120, "highest_NQR_line_MHz": 35.7}, "S1": {"Vzz_1e21_V_per_m2": 19.6, "asymmetry": 0.02, "isotope": "33S", "quadrupole_coupling_size_MHz": 33.0, "highest_NQR_line_MHz": 16.5}, "S2": {"Vzz_1e21_V_per_m2": 16.1, "asymmetry": 0.2, "isotope": "33S", "quadrupole_coupling_size_MHz": 27.1, "highest_NQR_line_MHz": 13.6}, "S3": {"Vzz_1e21_V_per_m2": -12.3, "asymmetry": 0.12, "isotope": "33S", "quadrupole_coupling_size_MHz": 20.6, "highest_NQR_line_MHz": 10.3}, "S4": {"Vzz_1e21_V_per_m2": 15.0, "asymmetry": 0.05, "isotope": "33S", "quadrupole_coupling_size_MHz": 25.2, "highest_NQR_line_MHz": 12.6}}}, "ground_state": {"method": "r²SCAN", "program": "dft", "energy_above_hull_meV_per_atom": 66, "magnetic_order": "none"}, "notes_on_the_results": {"notes": ["By Löwdin's projections, Sb's p orbital along the axis of Vzz holds 0.82 electrons, and the two across it 0.78 each on average. These counts move charge from anions to cations, so they compare only between sites with like neighbours, and to about 0.03 electron. In our tests an imbalance of under 0.2 electron followed the gradient poorly.", "At Li1, Li2, S1, S2, S3 and S4, a coarser mesh of k-points may change the gradient by up to a quarter, or by 0.04 × 10²¹ V/m² where it is small.", "Where the asymmetry is near 1, Vzz's sign and axis say little."]}, "run_times": {"this_property": ["r²SCAN single point with electric field gradients, 2 runs (15 atoms): 10 s (336 k-points) and 19 s (675 k-points) on 16 vCPUs (Intel Xeon).", "r²SCAN single point (15 atoms, 336 k-points): 21 s on 16 vCPUs (Intel Xeon).", "Together these used 13 vCPU-minutes."]}}